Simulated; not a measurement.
{"formula": "UIrB3", "space_group": "P6_3/mmc", "property": "Mössbauer parameters", "of": {"nucleus": "193Ir"}, "method": {"name": "r²SCAN", "program": "dft", "known_error": "These runs use the DFT code's usual PAW data, as the ground state did."}, "notes": ["The hyperfine field rests on the calculated magnetic order, leaves out its orbital and dipolar parts, which can be as large, and isn't given as a value. It has hardly been tested at this nucleus, and may be several times off.", "Spin–orbit coupling is left out, which can move the gradients at and beside U and Ir. In our tests it moved some heavy elements' by next to nothing, and Bi's in Bi₂Se₃ by over half.", "The gradients are those of the magnetic state, whose order, uneven filling of the orbitals or slight distortion can give a site a gradient or an asymmetry that the structure's symmetry forbids.", "The remaining notes are on the crystal's structure and ground state.", "A partly filled 5f shell has several states in r²SCAN, and a calculation can end in one that is up to 0.1 eV per atom above the lowest, with another gap and another ranking of the magnetic orders. In our tests, r²SCAN's volumes for metals with moments on uranium ran from 4% too small to 7% too large.", "DFT can miss strong correlation in the 5f bands of uranium, so the real states at the Fermi level may be quite different.", "r²SCAN can give a metal moments that are too large, or that the real one lacks, and can choose the wrong order."], "caution": "The crystal's structure or ground state is in some doubt; see the notes after the results.", "values": {"sites": {"Ir": {"isomer_shift_mm_per_s": 0.16, "quadrupole_splitting_mm_per_s": 0.66, "Vzz_1e21_V_per_m2": 4.28, "asymmetry": 0, "Vzz_axis": "along c", "contact_hyperfine_field_T": null}}}, "structure": {"cell": {"a": 5.028, "c": 5.241}, "sites": [["U", "2c", "1/3", "2/3", 0.25], ["Ir", "2a", 0, 0, 0], ["B", "6h", 0.782, 0.564, 0.25]], "relaxed_in": "r²SCAN", "starting_structure": "a guess, made by putting other elements into another crystal's structure, and relaxing or resizing it with learned potentials"}, "ground_state": {"method": "r²SCAN", "program": "dft", "energy_above_hull_meV_per_atom": 9, "magnetic_order": "ferromagnetic"}, "notes_on_the_results": {"notes": ["The parameters are for atoms at rest. Velocities are for the γ ray of 73 keV. The splitting has the sign of eQVzz, for the ground level's tabulated quadrupole moment Q of +751 mb (Stone, IAEA, INDC(NDS)-0833, 2021).", "At Ir the calculation gives a contact hyperfine field of −16.6 T, counted as positive along the crystal's net spin moment.", "By Löwdin's projections in the DFT code, Ir's d orbitals hold 7.61 electrons, and dxy + dx²−y² − (dxz + dyz)/2 − dz² is +0.13, with z along the axis of Vzz. These counts move charge from anions to cations, so they compare only between sites with like neighbours, and to about 0.03 electron. A positive imbalance makes Vzz more positive, but uneven p orbitals, which aren't counted, often outweigh it.", "The isomer shift is against Ir metal, from the density at the nucleus by a straight line that is fitted to the measured shifts of 7 sites. So few sites make the known error itself unsure, and five of them are complex ions, which we calculated in salts of our own choice.", "The remaining notes are on the crystal's structure and ground state.", "The ground state's moments on uranium are the spins alone, without the orbital moments that spin–orbit coupling brings. The real moments on uranium, and their order, may be quite different, and in many such metals they vanish.", "Spin–orbit coupling takes the ground state's density of states at the Fermi level from 0.54 to 0.69 per eV per atom. So large a change may come from a sharp peak, and is then unreliable."]}, "run_times": {"this_property": ["r²SCAN single point with electric field gradients (10 atoms, 16×16×16 k-mesh, spin-polarised): 2.2 min on 4 vCPUs (Intel Xeon).", "r²SCAN single point with electric field gradients on a coarser k-mesh as a check (10 atoms, 2,028 k-points, spin-polarised): 2.2 min on 4 vCPUs (Intel Xeon).", "r²SCAN single point (10 atoms, 10×10×10 k-mesh, spin-polarised): 80 s on 4 vCPUs (Intel Xeon).", "Together these used 23 vCPU-minutes."]}}